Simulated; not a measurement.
{"formula": "OsSbSe", "space_group": "P2_1/c", "property": "lattice thermal conductivity", "of": {"temperature_K": 300}, "method": {"name": "the phonons' Boltzmann equation with three-phonon, four-phonon and isotope scattering, and wave-like tunnelling between branches, on forces from r²SCAN", "program": "The DFT code, phono3py 4.13 and FourPhonon 1.3, with our own scripts for the force constants", "known_error": "In our test of r²SCAN near 300 K on 44 crystals that are bonded in three dimensions, it lay typically 13% above single crystals' measured values and 50% above polycrystals', and one in ten was off by a factor of 2."}, "notes": ["The conductivity is a mean over directions, for the perfect lattice as it is at 0 K, whether or not that survives to this temperature.", "The force constants were fitted to the forces in 118 randomly displaced supercells, with Born charges found by perturbation theory with r²SCAN.", "The strongest bonds set the cubic forces' share, which says little of a loosely held atom.", "The carriers' medians are weighted by the heat that each mode carries, and that of the free path needn't be the product of the other two. These medians follow whichever modes still carry the heat, so more scattering can raise them.", "Branches are counted from the lowest at each wavevector.", "The phonons' mesh has 729 wavevectors, and a listed mode's share of the heat is that of all its equivalent wavevectors together. The modes nearest Γ also stand for the longer waves that the mesh misses, so their shares, and those of the lowest frequencies, depend on the mesh.", "The grains' walls are taken to scatter every phonon. The values by axis within one grain include tunnelling.", "The crystal is taken as perfectly ordered, and any mixing of its elements on one kind of site, as in a solid solution, would usually lower the conductivity, and greatly if their masses differ widely.", "Wavevectors q are in the reciprocal axes of the conventional cell.", "The values leave out spin–orbit coupling.", "The remaining notes are on the crystal's structure and ground state.", "The gap in r²SCAN is typically 20 to 30% too narrow, by our tests.", "With spin–orbit coupling a gap in r²SCAN is usually too narrow, so it needn't be nearer the real one than the gap without."], "values": {"conductivity_W_per_m_K": 21, "conductivity_by_axis_W_per_m_K": {"a": 22, "b": 19, "c": 21}, "principal_conductivities_W_per_m_K": [19, 20, 24], "isotopically_pure_conductivity_W_per_m_K": 22, "conductivity_in_100_nm_grains_W_per_m_K": 10, "conductivity_by_axis_within_one_100_nm_grain_W_per_m_K": {"a": 10, "b": 9.4, "c": 10}, "frequency_below_which_heat_is_carried_in_100_nm_grains_cm-1": {"50%": 90, "90%": 155}, "percent_of_heat_by_the_lowest_three_branches_in_100_nm_grains": 56, "lattice_thermal_diffusivity_mm2_per_s": 11, "isochoric_heat_capacity_MJ_per_m3_K": 1.93, "heat_carriers": {"median_free_path_nm": 85, "median_speed_km_per_s": 2.7, "median_lifetime_ps": 31, "percent_of_heat_capacity_that_carries_half_the_heat": 2.1}, "frequency_below_which_heat_is_carried_cm-1": {"50%": 71, "90%": 136}, "percent_of_heat_by_frequency_cm-1": {"0 to 20": 6, "20 to 40": 20, "40 to 60": 14, "60 to 80": 17, "80 to 100": 18, "100 to 120": 9, "120 to 140": 6, "140 to 160": 5, "over 160": 5}, "percent_of_heat_by_branch": {"1": 29, "2": 20, "3": 24, "4": 5, "5": 5, "6": 3, "7 to 36": 16}, "modes_that_carry_the_most_heat": [{"branch": 3, "at": "q = (1/9, 0, −1/9)", "equivalent_wavevectors": 2, "frequency_cm-1": 33, "speed_km_per_s": 4.7, "lifetime_ps": 230, "percent_of_heat": 2.1}, {"branch": 1, "at": "q = (0, 1/9, 0)", "equivalent_wavevectors": 2, "frequency_cm-1": 15, "speed_km_per_s": 2.6, "lifetime_ps": 740, "percent_of_heat": 2.1}, {"branch": 3, "at": "q = (0, 0, 1/9)", "equivalent_wavevectors": 2, "frequency_cm-1": 32, "speed_km_per_s": 5.1, "lifetime_ps": 170, "percent_of_heat": 1.7}, {"branch": 1, "at": "q = (1/9, 1/9, −1/9)", "equivalent_wavevectors": 4, "frequency_cm-1": 26, "speed_km_per_s": 3.0, "lifetime_ps": 230, "percent_of_heat": 1.4}, {"branch": 2, "at": "q = (1/9, 1/9, −1/9)", "equivalent_wavevectors": 4, "frequency_cm-1": 27, "speed_km_per_s": 3.0, "lifetime_ps": 210, "percent_of_heat": 1.4}, {"branch": 1, "at": "q = (1/9, 0, 0)", "equivalent_wavevectors": 2, "frequency_cm-1": 17, "speed_km_per_s": 2.7, "lifetime_ps": 440, "percent_of_heat": 1.4}, {"branch": 3, "at": "q = (1/9, 0, 0)", "equivalent_wavevectors": 2, "frequency_cm-1": 32, "speed_km_per_s": 5.1, "lifetime_ps": 110, "percent_of_heat": 1.2}, {"branch": 1, "at": "q = (0, 0, 1/9)", "equivalent_wavevectors": 2, "frequency_cm-1": 17, "speed_km_per_s": 2.9, "lifetime_ps": 340, "percent_of_heat": 1.1}], "heat_capacity_weighted_anharmonic_linewidth_percent_of_frequency": 0.24, "cubic_forces_at_classical_thermal_displacements_percent_of_harmonic": 12, "four_phonon_percent_of_heat_carrying_phonons_scattering": 2, "tunnelling_percent_of_conductivity": 0}, "structure": {"cell": {"a": 6.414, "b": 6.338, "c": 6.454, "beta": 112.8}, "sites": [["Os", "4e", 0.2131, 0.0053, 0.2001], ["Sb", "4e", 0.3553, 0.635, 0.121], ["Se", "4e", 0.1502, 0.1331, 0.8175]], "relaxed_in": "r²SCAN", "starting_structure": "a calculated one from the Materials Project"}, "ground_state": {"method": "r²SCAN", "program": "dft", "energy_above_hull_meV_per_atom": 0, "magnetic_order": "none"}, "notes_on_the_results": {"notes": ["The direction of the lowest principal value lies along b.", "The conductivity would be 3% higher without four-phonon scattering, and 1% lower in the relaxation-time approximation.", "Our own correction for the longest sound waves, which phono3py's mesh samples poorly, gives 10% of the conductivity.", "By the fitted force constants, the lowest optical mode at Γ is 98 cm⁻¹, with 57% of its kinetic energy on Sb, 23% on Os and 20% on Se; and the lowest mode of the waves that double the cell, at q = (1/2, 0, 0), is 65 cm⁻¹, moving the atoms mostly along c, with 51% of its kinetic energy on Os, 25% on Se and 24% on Sb. A mode can be low because its atoms are heavy, so these shares needn't show which atom is held most loosely.", "A separate calculation of its harmonic spectrum, by frozen waves, found no imaginary mode at its own wavevectors."]}, "run_times": {"this_property": ["Drawing of randomly displaced supercells: 1 s on 4 vCPUs (AMD EPYC).", "r²SCAN single point, 104 runs: from 11 s (48 atoms, 6 k-points) to 41 s (60 atoms, 16 k-points) on 16 vCPUs (AMD EPYC), summing to 32 min.", "r²SCAN single point, 18 runs (36 atoms): from 23 s (2×2×2 k-mesh) to 29 s (9 k-points) on 4 vCPUs (AMD EPYC), summing to 7.9 min.", "r²SCAN DFPT permittivity and Born charges with their ground state (12 atoms, 96 k-points, further k-points of its own for the field's response): 62 s on 16 vCPUs (AMD EPYC).", "phono3py and FourPhonon, phonon Boltzmann transport with three-phonon scattering and randomly sampled four-phonon processes, after a fit of force constants to given forces (12 atoms, 729 three-phonon q-points): 8.4 min on 16 vCPUs (AMD EPYC).", "Together these used 12 vCPU-hours."]}}